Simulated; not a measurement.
{"material": "amorphous Si₆₈Zn₃₂ oxide", "family": "silicate glasses and oxynitrides", "design": {"base": "Si", "second": "Zn", "second_percent": 32, "third": null, "third_percent": 0, "fourth": null, "fourth_percent": 0, "nitrogen": 0}, "nominal_atomic_percent": {"O": 62.69, "Si": 25.37, "Zn": 11.94}, "method": "One cell of this glass, which learned potentials quenched from the melt and DFT then relaxed. One cell's values scatter about the glass's. Springs kept the hot anions from pairing. So fast a quench leaves more disorder than a real glass has, and the composition may really crystallise or unmix. VASP then calculated the cells in r²SCAN+rVV10 at one k-point, without spin. A learned potential proposes how the ions follow a strain or a field, and directions in which it slides are pinned. That can leave one cell's modulus a fifth too high. The moduli are Voigt's averages, an upper bound. Neighbours are counted within 1.32 times the cation's usual distance to its three nearest anions, and their means are over the cations. The mean bond length averages each kind of bond's median. The formation energy is from the elements' crystals and molecules, with no correction. The electrons' responses are plain r²SCAN's. The spectrum is of independent electrons on a finer mesh, with the empty bands raised by HSE06's shift. Tauc's line is fitted where α is 30,000 to 200,000 per cm, and no gap is given where it ends well below the cells' lowest transitions. The index is at 633 nm, from ε∞ in a finite field, with that spectrum's dispersion.", "check_against_measurements": {"summary": "Against measurements on dense films and bulk glasses of oxides and oxynitrides, this method's mean error, and its root-mean-square error in a change, were: density 1% low and 5% (45 cases); Young's modulus 18% low and 21% (29 cases); index 1% high and 3% (34 cases); dielectric constant κ 3% low and 37% (76 cases); Tauc gap 13% low and 23% (31 cases, and 1 with no value). Over amorphous materials of all sorts, they were 1% high and 2% for 50 bond lengths, and 1% high and 13% for 53 coordination numbers. No formation energy or thermal conductivity was compared.", "properties": {"density": {"bar": "met", "least_change_taken_as_resolved": "12%"}, "Young's modulus": {"bar": "missed, with an error in a change of 21% (23% among films), against a bar of 11% and 64% for predicting no change", "least_change_taken_as_resolved": "26%"}, "refractive index": {"bar": "missed, with an error in a change of 4.1% among films, against a bar of 3.5% and 19% for predicting no change", "least_change_taken_as_resolved": "7%"}, "dielectric constant κ": {"bar": "missed, with an error in a change of 37% (45% among films), against a bar of 15% and 90% for predicting no change", "least_change_taken_as_resolved": "57%"}, "Tauc gap": {"bar": "missed, with an error in a change of 23%, against a bar of 9% and 39% for predicting no change", "least_change_taken_as_resolved": "26%"}, "mean bond length": {"bar": "missed, with an error in a change of 2.7% among films, against a bar of 2% and 22% for predicting no change", "least_change_taken_as_resolved": "4%"}, "mean coordination number": {"bar": "missed, with an error in a change of 13% (15% among films), against a bar of 10% and 69% for predicting no change", "least_change_taken_as_resolved": "17%"}}}, "atoms_in_the_cell": {"O": 64, "Si": 26, "Zn": 12}, "density_g_per_cm3": 2.9, "youngs_modulus_gpa": 66.76, "mean_coordination": 3.974, "mean_bond_length_angstrom": 1.73, "formation_energy_ev_per_atom": -2.624, "bulk_modulus_gpa": 47.112, "shear_modulus_gpa": 26.412, "failures": [], "structure_from_the_learned_potential": {"cubic_cell_side_angstrom": 11.363, "positions_angstrom": {"O": [[10.168, 1.411, 1.618], [0.806, 4.476, 2.082], [2.202, 11.057, 9.695], [7.773, 0.952, 0.432], [2.572, 3.677, 3.898], [0.293, 2.557, 9.072], [3.195, 10.376, 6.276], [5.733, 11.29, 5.973], [7.311, 11.132, 9.439], [8.659, 6.179, 7.982], [5.178, 3.573, 3.584], [2.369, 8.522, 8.922], [8.291, 6.042, 5.313], [1.114, 5.901, 5.419], [3.634, 1.884, 10.543], [2.64, 1.801, 8.129], [7.573, 4.192, 1.261], [7.685, 4.054, 6.705], [4.69, 8.141, 2.351], [8.226, 10.7, 3.724], [0.393, 1.446, 6.67], [0.945, 10.702, 4.792], [6.212, 6.614, 0.935], [0.859, 1.893, 3.098], [9.823, 6.127, 1.968], [10.644, 8.352, 0.761], [0.084, 3.678, 4.633], [9.733, 8.574, 3.204], [3.166, 7.074, 4.234], [0.11, 9.555, 9.947], [7.049, 7.923, 9.043], [3.12, 6.975, 6.841], [6.288, 6.98, 6.704], [7.647, 8.482, 4.888], [9.985, 3.428, 10.965], [4.687, 0.157, 8.977], [1.295, 1.772, 0.543], [3.686, 5.375, 2.262], [1.398, 8.45, 5.61], [3.525, 2.841, 1.584], [0.674, 7.628, 2.769], [10.302, 4.88, 6.569], [0.699, 10.882, 1.885], [9.111, 10.125, 11.083], [2.541, 6.574, 0.196], [7.803, 1.392, 6.775], [5.655, 9.121, 0.136], [1.347, 3.851, 7.022], [7.814, 1.923, 3.511], [5.87, 6.675, 4.185], [0.186, 5.727, 10.624], [7.949, 5.82, 10.485], [9.68, 1.007, 9.924], [9.523, 7.856, 9.796], [5.3, 9.248, 7.479], [2.335, 4.062, 10.886], [9.079, 3.062, 8.526], [0.923, 10.177, 7.522], [2.325, 5.859, 9.045], [4.633, 7.124, 8.868], [4.841, 9.001, 4.837], [5.556, 4.608, 10.967], [7.297, 8.671, 2.237], [6.407, 2.54, 8.57]], "Si": [[8.753, 5.264, 6.665], [2.603, 2.673, 0.273], [0.378, 4.577, 5.961], [10.142, 2.539, 9.627], [10.198, 8.976, 10.737], [1.624, 9.986, 6.081], [2.191, 7.065, 5.534], [7.029, 7.038, 5.265], [1.386, 9.812, 9.035], [1.15, 2.377, 7.702], [3.824, 3.875, 2.857], [4.632, 7.693, 3.9], [7.755, 2.745, 7.652], [1.734, 5.57, 10.538], [6.009, 8.222, 1.372], [5.824, 7.805, 8.001], [8.452, 0.139, 10.534], [10.495, 7.539, 2.15], [8.316, 6.931, 9.345], [1.059, 3.534, 3.341], [3.257, 0.832, 9.267], [8.222, 9.115, 3.507], [0.372, 1.047, 1.701], [3.059, 7.142, 8.451], [4.775, 10.01, 6.103], [6.926, 5.283, 0.247]], "Zn": [[5.715, 10.32, 10.15], [0.526, 1.201, 4.885], [8.517, 0.575, 2.308], [8.761, 2.641, 0.809], [6.329, 0.516, 7.833], [0.678, 9.557, 3.193], [10.621, 4.956, 0.703], [6.866, 3.39, 2.949], [4.268, 5.833, 0.479], [1.913, 6.271, 2.116], [5.306, 3.02, 9.977], [7.283, 0.802, 4.964]]}}, "structure_relaxed_by_dft": {"cubic_cell_side_angstrom": 11.328, "positions_angstrom": {"O": [[10.129, 1.4, 1.595], [0.812, 4.472, 2.059], [2.212, 11.017, 9.678], [7.737, 0.945, 0.426], [2.564, 3.671, 3.883], [0.313, 2.566, 9.064], [3.181, 10.371, 6.273], [5.728, 11.255, 5.93], [7.316, 11.076, 9.392], [8.652, 6.184, 7.941], [5.17, 3.549, 3.593], [2.359, 8.491, 8.88], [8.261, 6.014, 5.279], [1.082, 5.893, 5.392], [3.626, 1.89, 10.493], [2.627, 1.78, 8.083], [7.551, 4.194, 1.264], [7.642, 4.048, 6.698], [4.667, 8.127, 2.336], [8.202, 10.673, 3.732], [0.346, 1.463, 6.655], [0.934, 10.69, 4.781], [6.194, 6.607, 0.922], [0.856, 1.883, 3.065], [9.78, 6.087, 2.01], [10.603, 8.294, 0.786], [0.077, 3.652, 4.605], [9.703, 8.545, 3.23], [3.134, 7.037, 4.196], [0.125, 9.52, 9.953], [7.024, 7.901, 9.018], [3.115, 6.945, 6.804], [6.251, 6.937, 6.686], [7.594, 8.457, 4.889], [9.955, 3.42, 10.96], [4.691, 0.164, 8.935], [1.29, 1.756, 0.519], [3.704, 5.358, 2.238], [1.397, 8.439, 5.598], [3.516, 2.825, 1.578], [0.681, 7.597, 2.787], [10.261, 4.831, 6.549], [0.68, 10.829, 1.87], [9.097, 10.1, 11.088], [2.519, 6.569, 0.184], [7.822, 1.388, 6.751], [5.635, 9.107, 0.128], [1.36, 3.841, 6.984], [7.83, 1.94, 3.482], [5.837, 6.634, 4.161], [0.156, 5.718, 10.578], [7.937, 5.796, 10.442], [9.667, 1.001, 9.894], [9.493, 7.849, 9.773], [5.28, 9.221, 7.456], [2.323, 4.059, 10.855], [9.067, 3.075, 8.515], [0.902, 10.162, 7.513], [2.297, 5.83, 9.003], [4.612, 7.092, 8.85], [4.795, 8.957, 4.83], [5.541, 4.597, 10.918], [7.279, 8.647, 2.236], [6.413, 2.511, 8.565]], "Si": [[8.722, 5.247, 6.639], [2.596, 2.664, 0.265], [0.372, 4.555, 5.932], [10.124, 2.54, 9.617], [10.173, 8.944, 10.735], [1.61, 9.976, 6.072], [2.172, 7.044, 5.506], [6.99, 7.0, 5.247], [1.382, 9.781, 9.018], [1.143, 2.375, 7.679], [3.824, 3.86, 2.849], [4.603, 7.66, 3.878], [7.749, 2.736, 7.639], [1.708, 5.557, 10.498], [5.988, 8.209, 1.364], [5.799, 7.775, 7.979], [8.438, 0.134, 10.502], [10.463, 7.501, 2.185], [8.298, 6.917, 9.311], [1.056, 3.522, 3.313], [3.256, 0.827, 9.227], [8.191, 9.087, 3.517], [0.367, 1.032, 1.676], [3.043, 7.107, 8.415], [4.755, 9.987, 6.081], [6.907, 5.276, 0.24]], "Zn": [[5.708, 10.293, 10.104], [0.5, 1.223, 4.863], [8.502, 0.548, 2.293], [8.704, 2.637, 0.822], [6.339, 0.493, 7.785], [0.683, 9.525, 3.197], [10.577, 4.951, 0.711], [6.868, 3.419, 2.97], [4.247, 5.821, 0.443], [1.929, 6.264, 2.114], [5.297, 2.995, 9.949], [7.294, 0.811, 4.942]]}}, "run_times": ["melt and quench on the learned potential PET-MAD-S 1.6, 6 runs (99 to 102 atoms): 4,027 to 5,219 s each on 4 vCPUs (Intel Xeon).", "r²SCAN+rVV10 relaxation in VASP, 6 runs (99 to 102 atoms): 833 to 2,938 s each on 16 vCPUs (AMD EPYC).", "r²SCAN response to a field in VASP, 4 runs (99 to 102 atoms): 897 to 1,929 s each on 16 vCPUs (AMD EPYC, Intel Xeon).", "r²SCAN response to a field in VASP (again, by damped steps, as the Born charges had missed their sum rule) (99 atoms): 2,014 s on 16 vCPUs (AMD EPYC).", "r²SCAN+rVV10 force constants in VASP, 4 runs (99 to 102 atoms): 968 to 1,278 s each on 16 vCPUs (AMD EPYC).", "r²SCAN+rVV10 elastic constants in VASP, 6 runs (99 to 102 atoms): 1,545 to 2,628 s each on 16 vCPUs (AMD EPYC, Intel Xeon).", "HSE06 levels in VASP, 4 runs (99 to 102 atoms): 170 to 263 s each on 16 vCPUs (AMD EPYC, Intel Xeon).", "r²SCAN optical spectrum in VASP, 4 runs (99 to 102 atoms): 448 to 886 s each on 16 vCPUs (AMD EPYC, Intel Xeon)."]}